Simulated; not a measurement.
{"material": "bilayer Pb₂Bi₂S₅", "family": "van der Waals bilayers", "design": {"layer": "Pb2Bi2S5"}, "joint": "bilayer Pb₂Bi₂S₅", "method": "Two layers in vacuum, at 0 K, with their atoms and lattice relaxed in r²SCAN+rVV10 (PAW, 500 eV, and 700 eV for the lattice). They are also pressed up to 1.2 Å closer and relaxed again, and the lower minimum is kept. Stiffnesses are those between the layers' centres of mass, with each plane of atoms free to move as a whole, and that for shear is the mean of two directions. The parted layers keep the joint's lattice. Where a crystal has two unlike gaps that alternate, only one is calculated. Band gaps are found on a k-mesh, where any spin–orbit shift is r²SCAN's, and any shift to HSE06 is interpolated from a mesh that may be coarser. Energies and forces have no spin–orbit coupling or dipole correction. No other stacking, magnetic order or charge-density wave is sought.", "check_against_measurements": {"summary": "Against the shear modes of few-layer graphene, hBN and 18 stacks of chalcogenides, measured by Raman scattering or pump and probe, the mean shear stiffness was 38% off in a change between two of them, and it met the check's bar only without Bi₂Te₃ (Zhao et al., 2014), which had been set aside beforehand. It was too low in every case, and by 26 to 62% in the tellurides, among them MnBi₂Te₄ (Bartram et al., 2022), the only magnet or ternary, and one crystal's softer direction was threefold off (Froehlicher et al., 2017). Against breathing modes the normal stiffness was too low in 17 of 20 crystals, and most of its error is from Bi₂Te₃ and MnBi₂Te₄, whose measurements others contradict. The gap was 0.15 Å wider on average than 26 bulk crystals' (Crystallography Open Database), or 0.08 Å without the four whose outermost atoms are pnictogens. The work of separation missed its bar, and at 0.19 J/m² off in a change did no better than predicting none.", "properties": {"shear stiffness": {"bar": "met", "least_change_taken_as_resolved": "40%"}, "normal stiffness": {"bar": "missed, with an error in a change of 76% on all 20 crystals, against a bar of 28%, and 104% for predicting no change", "least_change_taken_as_resolved": "80%"}, "gap between the layers": {"bar": "missed, with an error in a change of 0.33 Å, against a bar of 0.15, and 0.64 for predicting no change", "least_change_taken_as_resolved": "0.35 Å"}}, "failed": {"work of separation": "an error in a change of 0.19 J/m², against a bar of 0.10 and 0.19 for predicting no change"}}, "start": "The layers began as they lie in a library's structure of the crystal, which a learned potential had relaxed. The library doesn't list that structure as measured. Their gap began at 3.08 Å. Once relaxed, they were pressed 1.2 Å closer and relaxed again, which led to the same energy, within 0.002 J/m².", "spins": "The calculation has no spin polarisation.", "k_mesh": [15, 15], "values": {"normal_stiffness_GPa_per_nm": 33.1, "breathing_mode_per_cm": 12.7, "breathing_mode_share_of_rigid_motion": 0.98, "shear_stiffness_GPa_per_nm": 16.0, "shear_modes_per_cm": [8.8, 8.8], "gap_between_outermost_nuclei_angstrom": 2.742, "nearest_atoms": "S–S", "nearest_distance_angstrom": 3.62, "work_of_separation_J_per_m2": 0.283, "rigid_pull_angstrom_and_J_per_m2": [[-0.349, 0.035], [-0.169, 0.0071], [0.011, 0.0], [0.191, 0.0067], [0.371, 0.0218], [0.551, 0.0415], [0.731, 0.0629], [0.911, 0.0845], [1.091, 0.105]], "one_layer_as_it_lies_in_the_joint": {"method": "HSE06 plus r²SCAN's spin–orbit shift", "band_gap_eV": 0.87}, "bilayer": {"method": "HSE06 plus r²SCAN's spin–orbit shift", "band_gap_eV": 0.82}}, "structure_before_relaxing": {"lattice_angstrom": [[4.1493, 0.0, 0.0], [-2.0746, 3.5934, 0.0], [0.0, 0.0, 45.36]], "symbols": ["Bi", "S", "Pb", "S", "Pb", "S", "S", "Bi", "S", "Bi", "S", "Pb", "S", "Pb", "S", "S", "Bi", "S"], "positions_angstrom": [[0.0, 0.0, 9.053], [0.0, 2.396, 10.886], [2.075, 1.198, 12.632], [2.075, 1.198, 7.681], [0.0, 2.396, 16.191], [0.0, 0.0, 14.412], [2.075, 1.198, 17.937], [0.0, 0.0, 19.771], [0.0, 2.396, 21.142], [0.0, 0.0, 25.589], [0.0, 2.396, 27.423], [2.075, 1.198, 29.169], [2.075, 1.198, 24.218], [0.0, 2.396, 32.728], [0.0, 0.0, 30.948], [2.075, 1.198, 34.474], [0.0, 0.0, 36.307], [0.0, 2.396, 37.679]], "layer": [0, 0, 0, 0, 0, 0, 0, 0, 0, 1, 1, 1, 1, 1, 1, 1, 1, 1]}, "structure": {"lattice_angstrom": [[4.0845, 0.0, 0.0], [-2.0422, 3.5373, 0.0], [0.0, 0.0, 45.36]], "symbols": ["Bi", "S", "Pb", "S", "Pb", "S", "S", "Bi", "S", "Bi", "S", "Pb", "S", "Pb", "S", "S", "Bi", "S"], "positions_angstrom": [[0.0, 0.0, 9.149], [0.0, 2.358, 10.996], [2.042, 1.179, 12.758], [2.042, 1.179, 7.77], [0.0, 2.358, 16.317], [0.0, 0.0, 14.537], [2.042, 1.179, 18.079], [0.0, 0.0, 19.923], [0.0, 2.358, 21.303], [0.0, 0.0, 25.426], [0.0, 2.358, 27.27], [2.042, 1.179, 29.032], [2.042, 1.179, 24.046], [0.0, 2.358, 32.591], [0.0, 0.0, 30.812], [2.042, 1.179, 34.353], [0.0, 0.0, 36.2], [0.0, 2.358, 37.579]], "layer": [0, 0, 0, 0, 0, 0, 0, 0, 0, 1, 1, 1, 1, 1, 1, 1, 1, 1]}, "run_times": ["r²SCAN+rVV10 relaxation of the lattice in the DFT code, 2 runs (18 atoms): 425 to 428 s each on 16 vCPUs (Intel Xeon).", "r²SCAN+rVV10 relaxation, 3 runs (9 to 18 atoms): 12 to 28 s each on 16 vCPUs (AMD EPYC).", "r²SCAN+rVV10 single points, 13 runs (18 atoms): 76 to 1,462 s each on 16 vCPUs (AMD EPYC, Intel Xeon).", "r²SCAN+rVV10 band edges, 4 runs (9 to 18 atoms): 9 to 20 s each on 16 vCPUs (AMD EPYC, Intel Xeon).", "r²SCAN spin–orbit band edges (9 atoms): 64 s on 16 vCPUs (AMD EPYC).", "HSE06 band edges, 2 runs (9 to 18 atoms): 47 to 146 s each on 16 vCPUs (AMD EPYC).", "r²SCAN spin–orbit band edges (18 atoms): 102 s on 60 vCPUs (Intel Xeon)."]}